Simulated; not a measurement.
{"formula": "LiGdF4", "space_group": "I4_1/a", "property": "relaxed structure and ground state", "method": {"name": "LDA", "program": "dft", "in_general": "The crystal is relaxed with density functional theory in a plane-wave PAW code, using LDA, the local density approximation, with spin. DFT starts from a learned potential's guess (PET-MAD or PET-OMat) where that lies near the starting structure, and from the starting structure too where the guess goes far. A few collinear magnetic orders are tried wherever a moment survives, and the relaxation keeps the starting symmetry unless such an order lowers it. All this is at 0 K, for perfectly ordered crystals, without zero-point energy, spin–orbit coupling, a Hubbard U or long-range dispersion forces.", "caveats": ["Its PAW files were made for PBE, and in tests two programs' LDA formation energies typically differed by 0.01 eV per atom, and by 0.02 in oxides."]}, "values": {"volume_Å3_per_atom": 11.69, "density_g_per_cm3": 5.69, "formation_energy_eV_per_atom": -3.949, "band_gap_eV": 4.61, "least_direct_gap_eV": 4.61, "magnetic_order": "antiferromagnetic", "net_spin_moment_μB_per_formula_unit": 0.0, "largest_atomic_spin_moment_μB": 6.79}, "structure": {"origin_choice": 2, "cell": {"a": 5.108, "c": 10.753}, "sites": [["Li", "4a", 0, 0.25, 0.125], ["Gd", "4b", 0, 0.25, 0.625], ["F", "16f", 0.1599, 0.0268, 0.7943]], "relaxed_in": "LDA", "starting_structure": "a calculated one, made by putting other elements into a structure from the Materials Project or the Crystallography Open Database and relaxing it with the learned potential PET-OMat", "before_relaxation": {"space_group": "I4_1/a", "origin_choice": 2, "cell": {"a": 5.285, "c": 11.048}, "sites": [["Li", "4a", 0, 0.25, 0.125], ["Gd", "4b", 0, 0.25, 0.625], ["F", "16f", 0.1624, 0.0298, 0.7948]]}}, "notes_on_the_results": {"notes": ["Relaxed LiGdF₄: space group I4_1/a, 12 atoms in the primitive cell, 11.69 Å³ per atom, 5.69 g/cm³", "Neighbours: Li has 4 F at 1.85 Å [LiF₄ tetrahedron, angles 103 to 124°]. Gd has 8 F (4 at 2.25 and 4 at 2.30 Å) [GdF₈ triangular dodecahedron]. F has 1 Li at 1.85 Å and 2 Gd at 2.25 and 2.30 Å. The shortest Li–Gd distance is 3.61 Å, Li–Li 3.71 Å and Gd–Gd 3.71 Å.", "Formation energy: −3.949 eV per atom, from bcc Li (space group Im-3m), hcp Gd (space group P6_3/mmc, antiferromagnetic in LDA, unlike the real metal) and F₂ molecules.", "Magnetism: antiferromagnetic, with no net moment. Spins are opposed in all of the Gd–Gd pairs at 3.71 Å and in none at 5.11 Å. The spins form alternating (001) layers, 2.7 Å apart. The moments within atomic spheres, whose radii are about 0.4 of each atom's shortest bond and so grow with it, are Gd ±6.79 μB.", "This is the lowest state found from six collinear starts. On the structure relaxed from parallel spins, rougher runs with fewer k-points give the states these energies in meV per Gd, by the share of Gd–Gd pairs that are opposed: this order (all at 3.71 Å and none at 5.11 Å), −1.2; 3/4 at 3.71 Å and half at 5.11 Å, −0.9; half at 3.71 Å and none at 5.11 Å, −0.6; half at 3.71 Å and all at 5.11 Å, −0.6; parallel, 0. With the full k-points, and relaxed only where that promised a gain, this state lies 1.2 meV per Gd below parallel spins. This order promised next to none, so its structure is the one to which the parallel start relaxed. The list leaves out further states, from −0.3 up.", "Band gap (LDA): 4.61 eV, direct, at a point near k = (0.2, 0.35, 1). The conduction bands are as low at the zone-boundary point k = (0.5, 0.5, 0), to within 0.01 eV. Here k is in the reciprocal axes of the conventional cell."]}, "run_times": {"this_calculation": ["LDA single point, 9 runs (spin-polarised): from 9 s (12 atoms, 75 k-points) to 28 s (12 atoms, 256 k-points) on 4 vCPUs, summing to 2.1 min.", "LDA relaxation (12 atoms, 75 k-points, spin-polarised, 6 steps): 18 s on 4 vCPUs (Intel Xeon).", "LDA single point with band energies (12 atoms, 256 k-points, bands at 82 k-points, spin-polarised): 8 s on 16 vCPUs (AMD EPYC).", "LDA single point with band energies (12 atoms, 256 k-points, bands at 36 k-points, spin-polarised): 31 s on 4 vCPUs (Intel Xeon).", "Together these used 14 vCPU-minutes."]}}